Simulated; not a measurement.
{"formula": "Ba4Al5", "space_group": "P6_3/mmc", "property": "magnetic ground state among collinear orders", "method": {"name": "r²SCAN", "program": "dft", "known_error": "On metals with no moment on V to Ni or in an f shell in our tests, it told rightly whether a magnet has a net moment or is an antiferromagnet in 4 of 7, gave moments to 7 of 18 that have no magnetic order, and made weak magnets' moments several times too large. Its competing phases and elements may have used one too. Put on one zero, their energies agreed within 0.13 meV per atom in nine of ten, but about one magnetic run in fifty ended in another state."}, "notes": ["The moments are spins alone, and a site's is that within a sphere whose radius is about 0.4 of its atom's shortest bond.", "A label such as Ba1 counts that element's sites, in the structure's order."], "caution": "Some of these results are doubtful; see the notes after them.", "structure": {"cell": {"a": 6.097, "c": 17.937}, "sites": [["Ba", "4e", 0, 0, 0.1432], ["Ba", "4f", "1/3", "2/3", 0.0719], ["Al", "4f", "1/3", "2/3", 0.6374], ["Al", "6h", 0.4918, 0.9836, 0.25]], "relaxed_in": "r²SCAN", "starting_structure": "a calculated one from the Materials Project"}, "values": {"magnetic_order": "ferromagnetic", "kind_of_order_is_decided_in_this_method": true, "net_moment_μB_per_formula_unit": 0.84, "magnetisation_T": 0.034, "site_moments_μB": {"Ba1": 0.06, "Ba2": 0.04}, "spin_polarisation_at_fermi_level_percent": -25, "list_of_orders": [{"order": "parallel spins", "energy_meV_per_magnetic_atom": 0}, {"order": "no moments", "energy_meV_per_magnetic_atom": 9.4}]}, "ground_state": {"method": "r²SCAN", "program": "dft", "energy_above_hull_meV_per_atom": 0}, "notes_on_the_results": {"notes": ["By their coarse meshes of k-points, the list's energies can be several meV off.", "The polarisation is averaged over about 0.1 eV, and is negative since it favours the minority spin.", "DFT often gives a metal weak moments that the real one lacks, so this one's may not be real.", "This is the lowest state found from eight collinear starts. The list's distances and energies, per Ba, are from rougher runs with fewer k-points, on the structure relaxed from parallel spins. With the full k-points, and relaxed only where that promised a gain, the best other state lies 9.4 meV per Ba higher. Most of the moment lies outside the spheres of the atoms that count as magnetic, so these energies aren't couplings between those atoms' spins."]}}